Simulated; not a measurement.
{"formula": "Na2LiIrBr6", "space_group": "R3", "property": "spin–orbit splittings at the band edges", "method": {"name": "r²SCAN with spin–orbit coupling", "program": "dft", "known_error": "In our tests on 11 semiconductors with no atom heavier than tellurium, r²SCAN's split-off energies were typically 5% under the measured ones (in Carrier and Wei, arXiv:cond-mat/0403409), while its gaps are usually too narrow, and its spin splittings have had only one test against measurement (Sakano et al., arXiv:1205.3005)."}, "notes": ["The bands, and so the gap, were made self-consistent with spin–orbit coupling, with no atom moved.", "Coordinates of k are in the reciprocal axes of the conventional cell.", "The remaining notes are on the crystal's structure and ground state.", "In our tests on compounds of Rh, Ir, Pd, Pt or Au with oxygen or a halogen, the gap in r²SCAN+rVV10 was typically 30 to 50% narrower than HSE06's, which may itself be too wide.", "With spin–orbit coupling a gap in r²SCAN+rVV10 is usually too narrow, so it needn't be nearer the real one than the gap without."], "caution": "Some of these results are doubtful; see the notes after them.", "values": {"r²SCAN_gap_without_the_coupling_eV": 2.33, "r²SCAN_gap_with_the_coupling_eV": 2.14, "valence_top_at": "near k = (0.19, 0.22, 1.18)", "conduction_bottom_at": "near k = (0.1, 0.3, 1.02)", "valence_spin_splitting_meV": 15, "conduction_spin_splitting_meV": 6}, "structure": {"cell": {"a": 6.771, "c": 20.161}, "sites": [["Na", "3a", 0, 0, 0], ["Na", "3a", 0, 0, 0.4956], ["Li", "3a", 0, 0, 0.1656], ["Ir", "3a", 0, 0, 0.8248], ["Br", "9b", 0.0028, 0.3032, 0.7525], ["Br", "9b", 0.0186, 0.7097, 0.8984]], "relaxed_in": "r²SCAN+rVV10", "starting_structure": "a calculated one from the Alexandria database"}, "ground_state": {"method": "r²SCAN+rVV10", "program": "dft", "energy_above_hull_meV_per_atom": 48, "magnetic_order": "none"}, "notes_on_the_results": {"notes": ["Without the coupling, the valence edge at the zone-boundary point k = (0, 0.5, 1) has three levels within 454 meV. With it, the second pair of levels there lies 493 meV lower than the first, and the third 832 meV lower. The closest fit to one threefold level has a split-off energy of 583 meV, with the reverse of the coupling's sign in p orbitals. That doesn't count as a value, since levels so far apart may be unrelated, and fit by chance.", "Without the coupling, the conduction edge isn't a threefold level that lies clear of the other bands, so it gets no split-off energy.", "Spins at the valence edge: the band's two branches lie 15 meV apart. The edge is a valley away from the k-points at which time reversal makes them meet, so it has no linear coefficient. Of such points the band comes nearest to the edge at the zone-boundary point k = (0, 0.5, 1), 13 meV lower, near which its branches part by 2αk, with α of 0.06 eV Å roughly along [3 −3 −1], under 0.05 roughly along [0 3 −2], and next to nothing at right angles to both.", "Spins at the conduction edge: the band's two branches lie 6.3 meV apart. The edge lies 0.187 Å⁻¹ from the zone-boundary point k = (0, 0.5, 1), where time reversal makes them meet, and 13 meV lower than the band there. That is more than the splitting, so the edge has been moved by something else, and no linear coefficient describes it."]}, "run_times": {"this_property": ["r²SCAN single point, 2 runs (10 atoms): 8 s (50 k-points) and 24 s (196 k-points) on 4 vCPUs (Intel Xeon).", "r²SCAN single point with band energies, 2 runs (10 atoms, 50 k-points): 19 s (bands at 37 k-points) and 20 s (bands at 39 k-points) on 4 vCPUs (Intel Xeon).", "r²SCAN+SOC single point with band energies (10 atoms, 50 k-points, with a search for the band edges over many further k-points): 16 s on 16 vCPUs (Intel Xeon).", "Together these used 9.0 vCPU-minutes."]}}